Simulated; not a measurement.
{"material": "amorphous SiO₂/largely crystalline HfO₂ with an oxide layer of 75% Sc and 25% P", "family": "dipole layers between amorphous silica and largely crystalline hafnia", "design": {"dopant": "P", "codopant": "Sc", "share": 75}, "added_cations_1e14_per_cm2": {"P": 1.81, "Sc": 5.44}, "method": "Learned potentials made this structure. NEP89 quenched the two films, and PET-MAD relaxed them, and then, with every mass set to 25 u, melted the middle of the stack at 5000 K, held it at 3200 K for 4.5 ps, cooled it to 1400 K in 9 ps and then to 100 K, and relaxed it. r²SCAN at 500 eV (PAW, Γ point, dipole correction) then relaxed it for up to 12 steps, towards 0.12 eV/Å. Atoms tagged 0 stayed where the potentials put them, and those tagged 2 moved as one body. The undoped stacks' and crystalline oxides' values were calculated beforehand in the DFT code, with the same PAW files. A threshold shift is the vacuum step of a blank, which is the same stack with a layer of HfO₂, less this stack's. In trials with P alone, no chain of bonds joined the silica to the hafnia in 3 of 16 cells. The shift of such a cell is that of two separate faces with the oxide between them, and not of a bonded gate stack.", "check_against_measurements": "This method missed its check: for six elements, differences between mean shifts were 0.32 V off, where 0.25 was allowed and predicting no change gives 0.44. That supports a large change's direction, and not its size. The other quantities are unchecked. No measured shift was compared for P. Measured with Sc alone, in other stacks: −0.05 V for a whole film of its oxide, with fixed charge taken out (Adachi et al., ECS Transactions 11(4), 157, 2007).", "limits": "There is no silicon channel, gate metal or fixed charge, and the layer was put at the interface by hand. The potentials have no explicit long-range electrostatics. PET-MAD's energies favour large dipoles more than r²SCAN's do, so it probably exaggerates differences between layers. The slab's free faces can set its gap. The melt's height is fixed by an assumed volume for each oxide, which the added thickness mostly repeats.", "note": "This is one small glass. Its step scatters from glass to glass by 0.6 to 1.2 V, depending on the layer, so only the mean of many is a prediction. A state's shares are as the DFT code divides it among the atoms, and another division would give other shares.", "zero_of_the_shifts": "The blank only adds HfO₂ to HfO₂, which should shift nothing, yet its vacuum step lies 0.26 ± 0.05 V from that of the stack with no layer, for an unknown cause. So the zero of these shifts is unsure by about that much, and those from the blank were mostly more negative than the measured ones. This layer's mean shift is negative from the blank and positive from the stack with no layer, so the calculation doesn't show which way it moves a threshold.", "threshold_shift_of_all_cells_V": {"mean": -0.219, "standard_error": 0.077, "cells": 128, "mean_from_the_stack_with_no_layer": 0.046}, "r2SCAN": {"vacuum_step_hafnia_less_silica_eV": 0.299, "slab_gap_eV": 3.66, "highest_filled_state_shares": {"Si": 0.0, "O": 0.95, "Hf": 0.05, "P": 0.0, "Sc": 0.0}, "lowest_empty_state_shares": {"Si": 0.01, "O": 0.18, "Hf": 0.01, "P": 0.01, "Sc": 0.8}, "threshold_shift_V": -0.695, "largest_force_left_eV_per_angstrom": 0.108, "dopants": {"P": {"effective_coordination_number": 3.98, "oxygen_bond_angstrom": 1.538, "share_of_its_oxygens_on_Si": 0.0, "share_of_its_oxygens_on_Hf": 0.62}, "Sc": {"effective_coordination_number": 5.07, "oxygen_bond_angstrom": 2.092, "share_of_its_oxygens_on_Si": 0.48, "share_of_its_oxygens_on_Hf": 0.52}}, "Si_O_Si_bridges": 42, "oxygens_on_one_Si": 12, "O_O_bonds": 0}, "structure_from_the_learned_potentials": {"cell_angstrom": [10.5, 10.5, 30.0], "elements": "Si O O Si Si Si Si O O Si Si O Si O O O O O O Si O O Si O O O O Si O Si O Si O O O O O O Si O O O Si O Si O Si Si O Si O Si Si O O Si O O O O O O O Si O Si O O O O O O O O O O Hf O O O O O O Hf Hf O Hf Hf Hf Hf O Hf O O Hf Hf Hf O O O O O O Hf Hf O O O O O O O Hf O O Hf O O O O O Hf O Hf O O O O O O O Hf O Hf O Hf Hf O O O Hf O Hf Hf O O P O O O O Sc Sc O O Sc Sc O O P O O O Sc O Sc", "tags": "1110011111001010100011011001101010001010101110000111001010011011011101011112112112111111121112112111212211211121221112212111221212211211211122111111111111111111111111", "positions_angstrom": [[0.856, 9.563, 12.216], [4.36, 3.85, 10.897], [1.266, 9.721, 13.79], [3.596, 3.694, 6.707], [5.059, 10.08, 8.527], [7.404, 2.168, 12.018], [1.152, 3.332, 12.885], [9.887, 10.333, 12.29], [1.752, 10.177, 11.014], [1.584, 6.958, 12.365], [6.963, 6.134, 8.294], [6.933, 4.547, 8.585], [8.869, 10.153, 10.996], [4.485, 0.013, 5.316], [5.183, 4.303, 13.604], [4.47, 0.942, 7.831], [2.915, 7.962, 12.37], [0.477, 1.61, 7.974], [4.698, 9.013, 7.379], [1.615, 8.083, 7.166], [2.666, 3.958, 12.825], [10.198, 5.708, 9.47], [4.222, 6.594, 6.66], [0.318, 3.753, 11.533], [7.563, 3.412, 10.978], [10.227, 4.294, 7.316], [6.672, 10.283, 8.693], [4.431, 7.46, 12.615], [5.975, 1.789, 12.6], [5.058, 1.201, 6.313], [9.071, 2.014, 15.651], [3.952, 9.093, 5.915], [9.83, 10.372, 9.738], [4.401, 7.62, 5.379], [2.312, 8.982, 5.956], [0.42, 6.954, 7.093], [1.334, 6.506, 13.89], [8.428, 6.353, 7.592], [4.224, 2.895, 9.622], [5.656, 6.439, 7.402], [0.445, 8.03, 11.903], [4.059, 3.789, 8.254], [3.247, 0.284, 10.85], [3.184, 1.728, 10.103], [7.086, 3.188, 9.428], [4.502, 2.638, 5.863], [7.608, 0.792, 7.794], [0.862, 3.185, 7.791], [8.03, 2.126, 8.666], [6.979, 7.597, 11.17], [1.195, 1.728, 13.178], [0.747, 4.792, 10.34], [9.959, 5.845, 7.832], [2.048, 3.235, 6.691], [8.098, 8.754, 11.011], [10.395, 0.1, 8.228], [6.777, 6.999, 9.671], [1.39, 3.783, 9.218], [3.802, 5.15, 6.058], [4.246, 9.875, 9.911], [3.762, 0.285, 12.397], [8.996, 0.065, 7.365], [0.38, 3.896, 14.172], [4.13, 4.453, 12.346], [0.916, 9.347, 7.967], [7.966, 2.924, 14.841], [5.728, 2.323, 9.523], [4.896, 7.346, 14.164], [6.688, 1.162, 6.478], [1.673, 5.87, 11.152], [2.917, 7.122, 7.574], [5.565, 8.362, 11.801], [8.888, 9.998, 19.88], [10.054, 5.955, 19.684], [0.055, 3.853, 16.997], [6.927, 0.394, 24.684], [7.623, 5.791, 16.979], [9.329, 9.387, 15.111], [8.857, 6.171, 23.043], [1.78, 6.051, 18.023], [2.195, 2.071, 17.794], [10.121, 4.13, 22.302], [7.941, 4.54, 14.942], [5.795, 3.844, 18.952], [9.524, 8.217, 18.996], [9.267, 7.74, 21.016], [5.967, 0.763, 16.627], [5.218, 7.071, 19.958], [0.436, 2.469, 21.266], [5.455, 5.971, 23.553], [0.95, 8.501, 19.973], [5.746, 2.488, 21.871], [8.183, 7.435, 17.854], [3.768, 9.562, 23.511], [6.925, 0.07, 19.82], [10.489, 6.072, 21.726], [7.794, 7.749, 22.337], [4.084, 0.009, 20.792], [7.727, 3.887, 17.739], [6.701, 2.365, 20.04], [6.84, 4.972, 24.527], [10.168, 6.388, 15.937], [0.56, 7.672, 22.807], [5.687, 10.013, 23.493], [2.121, 8.039, 18.306], [6.57, 8.635, 20.364], [7.601, 2.837, 22.594], [6.318, 6.348, 21.73], [4.405, 5.105, 19.945], [3.743, 7.644, 21.166], [2.179, 2.634, 22.428], [9.861, 2.923, 19.551], [2.932, 0.706, 22.256], [6.253, 8.041, 23.663], [0.287, 8.5, 17.462], [9.079, 2.347, 17.802], [4.234, 2.667, 20.34], [6.573, 0.426, 21.876], [4.813, 4.258, 22.53], [4.178, 7.604, 18.2], [3.701, 6.702, 24.055], [3.143, 4.305, 21.395], [4.776, 0.113, 14.984], [3.463, 1.074, 19.277], [8.736, 9.428, 22.955], [10.08, 0.962, 22.398], [1.675, 3.793, 20.14], [9.092, 2.558, 24.633], [7.57, 1.019, 17.937], [2.028, 5.797, 22.021], [4.648, 1.448, 23.08], [0.63, 4.639, 18.736], [8.398, 2.38, 13.32], [8.37, 1.086, 23.514], [1.718, 1.024, 20.472], [10.413, 9.443, 21.691], [8.494, 4.213, 23.728], [1.32, 0.646, 15.807], [4.98, 2.862, 17.427], [6.409, 5.767, 18.667], [2.651, 7.829, 22.811], [1.646, 9.761, 22.559], [4.602, 3.724, 15.555], [1.037, 5.08, 15.568], [7.308, 9.511, 13.738], [7.826, 0.835, 11.206], [7.83, 8.941, 15.056], [7.293, 6.485, 12.268], [2.334, 10.212, 17.963], [2.434, 7.978, 16.168], [6.5, 2.376, 15.362], [6.64, 5.916, 14.009], [4.101, 6.936, 16.154], [10.485, 0.811, 17.841], [4.381, 6.003, 11.964], [0.544, 8.115, 15.47], [2.864, 0.715, 14.292], [3.154, 5.14, 15.796], [3.343, 2.424, 15.019], [1.411, 0.834, 17.347], [7.04, 9.584, 16.204], [5.803, 5.612, 16.046], [7.674, 7.408, 15.132], [5.626, 10.452, 13.147], [5.193, 0.239, 18.408], [10.207, 0.796, 14.311]]}, "structure_after_r2SCAN": {"cell_angstrom": [10.5, 10.5, 30.0], "elements": "Si O O Si Si Si Si O O Si Si O Si O O O O O O Si O O Si O O O O Si O Si O Si O O O O O O Si O O O Si O Si O Si Si O Si O Si Si O O Si O O O O O O O Si O Si O O O O O O O O O O Hf O O O O O O Hf Hf O Hf Hf Hf Hf O Hf O O Hf Hf Hf O O O O O O Hf Hf O O O O O O O Hf O O Hf O O O O O Hf O Hf O O O O O O O Hf O Hf O Hf Hf O O O Hf O Hf Hf O O P O O O O Sc Sc O O Sc Sc O O P O O O Sc O Sc", "tags": "1110011111001010100011011001101010001010101110000111001010011011011101011112112112111111121112112111212211211121221112212111221212211211211122111111111111111111111111", "positions_angstrom": [[0.989, 9.69, 12.202], [4.556, 3.986, 10.828], [1.48, 9.888, 13.735], [3.596, 3.694, 6.707], [5.059, 10.08, 8.527], [7.561, 2.283, 12.026], [1.388, 3.496, 12.856], [10.022, 10.455, 12.288], [1.835, 10.317, 10.985], [1.788, 7.091, 12.223], [6.963, 6.134, 8.294], [6.933, 4.547, 8.585], [8.978, 10.245, 11.03], [4.485, 0.013, 5.316], [5.422, 4.534, 13.501], [4.47, 0.942, 7.831], [3.099, 8.118, 12.2], [0.477, 1.61, 7.974], [4.698, 9.013, 7.379], [1.615, 8.083, 7.166], [2.882, 4.144, 12.736], [10.227, 5.74, 9.458], [4.222, 6.594, 6.66], [0.471, 3.934, 11.57], [7.698, 3.465, 10.923], [10.227, 4.294, 7.316], [6.672, 10.283, 8.693], [4.612, 7.623, 12.48], [6.135, 1.994, 12.648], [5.058, 1.201, 6.313], [9.378, 2.278, 15.568], [3.952, 9.093, 5.915], [9.899, 10.499, 9.754], [4.401, 7.62, 5.379], [2.312, 8.982, 5.956], [0.42, 6.954, 7.093], [1.634, 6.612, 13.745], [8.428, 6.353, 7.592], [4.303, 2.96, 9.633], [5.656, 6.439, 7.402], [0.6, 8.156, 11.882], [4.059, 3.789, 8.254], [3.336, 0.376, 10.846], [3.254, 1.834, 10.137], [7.118, 3.199, 9.428], [4.502, 2.638, 5.863], [7.608, 0.792, 7.794], [0.862, 3.185, 7.791], [8.03, 2.126, 8.666], [7.129, 7.707, 11.07], [1.451, 1.885, 13.088], [0.84, 4.885, 10.305], [9.959, 5.845, 7.832], [2.048, 3.235, 6.691], [8.285, 8.816, 10.906], [10.395, 0.1, 8.228], [6.827, 7.075, 9.607], [1.39, 3.783, 9.218], [3.802, 5.15, 6.058], [4.247, 9.905, 9.898], [3.952, 0.384, 12.342], [8.996, 0.065, 7.365], [0.662, 4.02, 14.178], [4.348, 4.632, 12.265], [0.916, 9.347, 7.967], [8.268, 3.17, 14.752], [5.774, 2.316, 9.532], [5.12, 7.534, 14.01], [6.688, 1.162, 6.478], [1.809, 6.021, 10.983], [2.917, 7.122, 7.574], [5.758, 8.513, 11.667], [9.274, 10.368, 19.714], [10.453, 6.308, 19.542], [0.368, 4.139, 16.902], [7.385, 0.772, 24.514], [8.004, 6.112, 16.813], [9.59, 9.616, 15.004], [9.315, 6.549, 22.874], [2.121, 6.366, 17.806], [2.542, 2.401, 17.61], [10.579, 4.508, 22.132], [8.264, 4.782, 14.773], [6.183, 4.183, 18.783], [9.898, 8.58, 18.844], [9.718, 8.12, 20.858], [6.322, 0.995, 16.486], [5.65, 7.411, 19.783], [0.88, 2.849, 21.122], [5.912, 6.349, 23.383], [1.365, 8.846, 19.8], [6.201, 2.869, 21.706], [8.598, 7.745, 17.698], [4.225, 9.94, 23.342], [7.307, 0.41, 19.658], [10.944, 6.453, 21.567], [8.251, 8.127, 22.167], [4.55, 0.436, 20.607], [8.072, 4.183, 17.561], [7.141, 2.723, 19.85], [7.297, 5.35, 24.357], [10.463, 6.647, 15.814], [1.017, 8.05, 22.637], [6.145, 10.391, 23.323], [2.503, 8.357, 18.133], [6.994, 8.98, 20.151], [8.059, 3.215, 22.424], [6.769, 6.724, 21.545], [4.808, 5.475, 19.77], [4.195, 8.027, 20.988], [2.637, 3.012, 22.258], [10.258, 3.283, 19.438], [3.389, 1.084, 22.086], [6.71, 8.419, 23.494], [0.663, 8.829, 17.31], [9.43, 2.664, 17.722], [4.69, 3.053, 20.182], [7.03, 0.804, 21.706], [5.271, 4.636, 22.36], [4.542, 7.905, 18.019], [4.158, 7.08, 23.885], [3.583, 4.674, 21.245], [5.086, 0.302, 14.87], [3.892, 1.492, 19.089], [9.194, 9.806, 22.785], [10.538, 1.34, 22.229], [2.12, 4.17, 19.965], [9.55, 2.936, 24.463], [7.93, 1.289, 17.756], [2.486, 6.175, 21.851], [5.105, 1.826, 22.91], [0.996, 4.972, 18.604], [8.636, 2.532, 13.247], [8.827, 1.465, 23.344], [2.173, 1.412, 20.306], [10.872, 9.818, 21.533], [8.951, 4.592, 23.558], [1.607, 0.906, 15.706], [5.27, 3.132, 17.352], [6.819, 6.109, 18.496], [3.108, 8.208, 22.641], [2.104, 10.139, 22.39], [4.882, 3.945, 15.466], [1.344, 5.332, 15.455], [7.564, 9.686, 13.622], [7.861, 0.861, 11.28], [8.106, 9.15, 14.942], [7.478, 6.596, 12.145], [2.719, 10.541, 17.818], [2.774, 8.261, 15.98], [6.801, 2.656, 15.285], [6.89, 6.1, 13.915], [4.414, 7.165, 16.026], [10.853, 1.131, 17.77], [4.545, 6.17, 11.822], [0.848, 8.382, 15.367], [3.156, 0.887, 14.241], [3.456, 5.361, 15.671], [3.673, 2.614, 14.886], [1.761, 1.143, 17.235], [7.326, 9.785, 16.095], [6.113, 5.838, 15.924], [7.954, 7.616, 15.012], [5.859, 10.591, 13.024], [5.549, 0.531, 18.247], [10.475, 1.039, 14.269]]}, "run_times": ["melt and quench of 2 cells with the learned potential PET-MAD, 64 runs (166 atoms): 2,189 to 5,757 s each on 4 vCPUs (AMD EPYC, Intel Xeon).", "r²SCAN relaxation, 128 runs (166 atoms): 149 to 872 s each on 16 vCPUs (AMD EPYC, Intel Xeon).", "HSE06 single point, 4 runs (166 atoms): 520 to 951 s each on 16 vCPUs (AMD EPYC, Intel Xeon)."]}